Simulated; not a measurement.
{"formula": "Tl3MnCr2S6", "space_group": "C2/m", "property": "orbital make-up of the electronic states", "method": {"name": "r²SCAN, with Löwdin's projections of the states", "program": "our DFT code", "known_error": "In our tests on 61 crystals, our DFT code and VASP agreed within 0.05 eV on a centre and 1 point on a share nine times in ten, but another choice of orbitals often changes a share by 10 to 60% of itself, and typically moves a centre by 0.1 eV, or by 0.3 for an early metal's d and 0.7 for a metal's p."}, "notes": ["Our DFT code projects the states on free atoms' orbitals, made orthogonal by Löwdin's method, and our own script averages over energy, so counts and shares are approximate.", "A shell's centre is the mean energy of the middle 80% of its filled states, over all its element's atoms, and its marks are the means around their 10% and 90% points. Its count includes its share of the bonds, so a formally empty shell has one too.", "Energies are from the Fermi level, and states are counted down to −12 eV, or −17 for Tl 6s, Tl 6p, Cr 3d and S 3p. A shell may have gaps between its marks, so its centre is a mean and needn't be a level. Weight in a distant band can pull a mark far out, and the centre too.", "Densities of states are of both spins, and are converged to about 5%, except beside narrow peaks and in dips. Those at the Fermi level are averaged over about 0.1 eV, so beside a steep edge they take in its tail.", "The rest of the states lies in shells that aren't named, such as most elements' outer s, or in no orbital, as between the atoms. Most metals' empty p shells aren't projected on, so their neighbours' counts and shares take in part of that weight.", "These states are calculated without spin–orbit coupling, which would split Tl 6p.", "The remaining notes are on the crystal's structure and ground state.", "Without a U, r²SCAN can turn an insulating sulfide or selenide with moments into a metal, as r²SCAN did GaV₄S₈ in our tests, though most such metals had no gap in HSE06 either.", "r²SCAN can give a metal moments that are too large, or that the real one lacks, and can choose the wrong order."], "values": {"filled_shells": {"Tl 6s": {"electrons_per_atom": 1.8, "centre_eV": -5.27, "lower_mark_eV": -7.5, "upper_mark_eV": -1.9}, "Tl 6p": {"electrons_per_atom": 1.0, "centre_eV": null, "lower_mark_eV": null, "upper_mark_eV": -1.4}, "Mn 3d": {"electrons_per_atom": 5.2, "centre_eV": -3.51, "lower_mark_eV": -4.8, "upper_mark_eV": -1.7}, "Cr 3d": {"electrons_per_atom": 4.7, "centre_eV": -2.54, "lower_mark_eV": -5.5, "upper_mark_eV": -1.2}, "S 3p": {"electrons_per_atom": 4.7, "centre_eV": -3.24, "lower_mark_eV": -5.5, "upper_mark_eV": -1.2}}, "states_at_the_fermi_level_per_eV_per_atom": 0.26, "mean_states_per_eV_per_atom_in_ranges_from_the_fermi_level": {"−1.5 to 0 eV": 0.39, "−0.3 to 0 eV": 0.28, "0 to 0.3 eV": 0.23, "0 to 1.5 eV": 0.27}, "shares_at_the_fermi_level_percent": {"S 3p": 48, "Mn 3d": 19, "Tl 6p": 13, "Cr 3d": 9, "Tl 6s": 5, "the rest": 6}, "states_at_the_fermi_level_per_eV_per_atom_of_its_element": {"Tl 6s": 0.055, "Tl 6p": 0.13, "Mn 3d": 0.6, "Cr 3d": 0.14, "S 3p": 0.25}}, "structure": {"cell": {"a": 6.258, "b": 10.879, "c": 7.628, "beta": 105.62}, "sites": [["Tl", "2a", 0, 0, 0], ["Tl", "4g", 0, 0.3345, 0], ["Mn", "2d", 0, 0.5, 0.5], ["Cr", "4h", 0, 0.1668, 0.5], ["S", "4i", 0.2215, 0, 0.6714], ["S", "8j", 0.2274, 0.3305, 0.6766]], "relaxed_in": "r²SCAN", "starting_structure": "a calculated one from the Alexandria database"}, "ground_state": {"method": "r²SCAN", "program": "our DFT code", "energy_above_hull_meV_per_atom": 26, "magnetic_order": "ferromagnetic"}, "notes_on_the_results": {"notes": ["Part of Tl 6p lies far down, among the s bands, which pull its lower mark down to −13.2 eV, and can pull its centre too, which comes out at −5.95 eV, so neither is given as a value.", "Within 1.5 eV of the Fermi level the density of states, per eV and atom and averaged over about 0.1 eV, is highest (0.75) at −1.25 eV. Within 1.5 eV of the Fermi level it is lowest (0.054) at +0.45 eV."]}, "run_times": {"this_property": ["Our DFT code, r²SCAN single point with density of states (12 atoms, 245 k-points, 1,521-point k-mesh for the density of states, spin-polarised): 1.8 min on 16 vCPUs (Intel Xeon)."]}}